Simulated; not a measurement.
{"formula": "TiCu2", "space_group": "Cmcm", "property": "magnetic ground state among collinear orders", "method": {"name": "r²SCAN", "program": "dft", "known_error": "On metals with no moment on V to Ni or in an f shell in our tests, it told rightly whether a magnet has a net moment or is an antiferromagnet in 4 of 7, gave moments to 7 of 18 that have no magnetic order, and made weak magnets' moments several times too large."}, "notes": ["The moments are spins alone, and a site's is that within a sphere whose radius is about 0.4 of its atom's shortest bond.", "r²SCAN can give a metal moments that are too large, or that the real one lacks, and can choose the wrong order."], "caution": "Some of these results are doubtful; see the notes after them.", "structure": {"cell": {"a": 7.946, "b": 4.527, "c": 4.371}, "sites": [["Ti", "4c", 0, 0.2054, 0.25], ["Cu", "8g", 0.1729, 0.6875, 0.25]], "relaxed_in": "r²SCAN", "starting_structure": "a calculated one from the Materials Project"}, "values": {"magnetic_order": "antiferromagnetic", "kind_of_order_is_decided_in_this_method": true, "net_moment_μB_per_formula_unit": 0.0, "site_moments_μB": {"Ti": [0.56, -0.56]}, "list_of_orders": [{"order": "the ground state's order (spins opposed in none of the Ti–Ti pairs at 2.87 Å, none at 3.45 Å, none at 4.53 Å, all at 4.55 Å and all at 4.57 Å)", "energy_meV_per_magnetic_atom": -14.4}, {"order": "spins opposed in none of the Ti–Ti pairs at 2.87 Å, all at 3.45 Å, all at 4.53 Å, half at 4.55 Å and half at 4.57 Å", "energy_meV_per_magnetic_atom": -3.8}, {"order": "parallel spins (0.4 μB on Ti)", "energy_meV_per_magnetic_atom": 0}, {"order": "spins opposed in half of the Ti–Ti pairs at 2.87 Å, half at 3.45 Å, all at 4.53 Å, half at 4.55 Å and half at 4.57 Å (0.3 μB on Ti)", "energy_meV_per_magnetic_atom": 21}]}, "ground_state": {"method": "r²SCAN", "program": "dft", "energy_above_hull_meV_per_atom": 0}, "notes_on_the_results": {"notes": ["By their coarse meshes of k-points, the list's energies can be several meV off.", "Spins are parallel out to 4.53 Å, and opposed in all of the Ti–Ti pairs at 4.55 Å and in all at 4.57 Å. The spins form alternating (100) layers, 4.0 Å apart.", "This is the lowest state found from ten collinear starts. The list's distances and energies, per Ti, are from rougher runs with fewer k-points, on the structure relaxed from parallel spins. With the full k-points, and relaxed only where that promised a gain, this state lies 10.9 meV per Ti below parallel spins. The list leaves out further states, from +27 up."]}}